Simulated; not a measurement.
{"formula": "Ba2SmInTe5", "space_group": "Cmc2_1", "property": "relaxed structure and ground state", "method": {"name": "HSEsol", "program": "our DFT code", "in_general": "The crystal is relaxed with density functional theory in our DFT code, a plane-wave PAW code, using HSEsol, a hybrid of PBEsol with a quarter of exact exchange at short range, with spin. DFT starts from a learned potential's guess (PET-MAD or PET-OMat) where that lies near the starting structure, and from the starting structure too where the guess goes far. A few collinear magnetic orders are tried wherever a moment survives, and the relaxation keeps the starting symmetry unless such an order lowers it. All this is at 0 K, for perfectly ordered crystals, without zero-point energy, spin–orbit coupling, a Hubbard U or long-range dispersion forces. Here r²SCAN relaxes each crystal first and searches its magnetic orders. HSEsol then relaxes it again on a coarser k-mesh, and its energy is corrected to the usual mesh by the change that r²SCAN shows between the two. In HSE06, where we tested it, that leaves an error of about 2 meV per atom in an insulator, and up to 20 in a metal. Where both functionals give a crystal no moments and a gap of over 0.15 eV, and r²SCAN shows that the coarser mesh displaces its structure, that is corrected in the same way.", "caveats": ["Sm's empty 4f level may really lie below the conduction band, and narrow the gap.", "Holding 4f in the core can leave false steps in formation energy against La and Lu, which keep it in the valence. We haven't measured them in HSEsol. A frozen 4f shell overstates the lanthanides' contraction. In our r²SCAN tests against measured cells, insulators' volumes were typically 2% too large with Pr or Nd and 1 to 2% too small with Dy to Tm, against 0.5% too large with Y, La or Lu.", "Spin–orbit coupling, which is left out, may narrow this gap. In our tests on 257 tellurides, pooled over methods from PBE and r²SCAN to hybrids and G₀W₀, it took 0.2 eV off the gap in the median, and up to 0.6.", "HSEsol keeps HSE06's screening length, which HSE06's authors chose partly by its agreement with 13 solids' measured band gaps, and this crystal may have been among them.", "Our PAW files hold the 4f electrons of Sm in the core, as those of a trivalent ion, so its 4f moments and levels are left out unless a method treats that shell by name."]}, "notes": ["Sm is calculated as trivalent, with its 4f electrons held in the core, so their moment and levels are left out. Its PAW file is pslibrary's, regenerated by Quantum ESPRESSO 7.5's atomic code with an added f projector that was set by agreement with VASP."], "values": {"volume_Å3_per_atom": 35.7, "density_g_per_cm3": 6.09, "formation_energy_eV_per_atom": -1.538, "band_gap_eV": 1.32, "least_direct_gap_eV": 1.32, "magnetic_order_without_4f_moments": "none"}, "structure": {"cell": {"a": 4.533, "b": 20.141, "c": 14.076}, "sites": [["Ba", "4a", 0, 0.1183, 0], ["Ba", "4a", 0, 0.1295, 0.3655], ["Sm", "4a", 0, 0.2088, 0.6643], ["In", "4a", 0, 0.4437, 0.2464], ["Te", "4a", 0, 0.0474, 0.6295], ["Te", "4a", 0, 0.2916, 0.0176], ["Te", "4a", 0, 0.311, 0.3201], ["Te", "4a", 0, 0.3581, 0.6808], ["Te", "4a", 0, 0.496, 0.9189]], "relaxed_in": "HSEsol", "starting_structure": "a measured one from the Crystallography Open Database", "before_relaxation": {"space_group": "Cmc2_1", "cell": {"a": 4.535, "b": 20.151, "c": 14.086}, "sites": [["Ba", "4a", 0, 0.1184, 0], ["Ba", "4a", 0, 0.1293, 0.3657], ["Sm", "4a", 0, 0.2089, 0.6646], ["In", "4a", 0, 0.444, 0.2475], ["Te", "4a", 0, 0.0476, 0.631], ["Te", "4a", 0, 0.2924, 0.0178], ["Te", "4a", 0, 0.3107, 0.3205], ["Te", "4a", 0, 0.3584, 0.6809], ["Te", "4a", 0, 0.496, 0.9199]]}}, "measured": ["Measured at 153 K: a = 4.535 Å, b = 20.151 Å and c = 14.086 Å (Yin et al., Inorganic Chemistry, 2012; COD 4330902). The relaxed volume is 0.2% smaller. In the measured cell, the relaxed fractional coordinates put every atom within 0.02 Å of its measured place."], "notes_on_the_results": {"notes": ["Relaxed Ba₂SmInTe₅: space group Cmc2_1, 18 atoms in the primitive cell, 35.70 Å³ per atom, 6.09 g/cm³", "Neighbours: Ba1 and Ba2 have 8 Te at 3.44 to 4.07 Å [more Te from 4.87 Å]. Sm has 6 Te at 3.02 to 3.29 Å [SmTe₆ octahedron, angles 84 to 95°]. In has 4 Te (1 at 2.72, 2 at 2.81 and 1 at 2.87 Å) [InTe₄, with angles of 95, 106, 108 and 120°]. Te1 has 2 In at 2.81 Å (108° apart), 1 Sm at 3.29 Å and 2 Ba at 3.80 and 4.07 Å. Te2 has 2 Sm at 3.07 Å (95° apart) and 3 Ba at 3.50 Å. Te3 has 1 In at 2.87 Å, 2 Sm at 3.18 Å and 3 Ba (2 at 3.68 and 1 at 3.71 Å). Te4 has 1 Sm at 3.02 Å and 4 Ba (2 at 3.44 and 2 at 3.46 Å). Te5 has 1 In at 2.72 Å and 4 Ba (2 at 3.48 and 2 at 3.54 Å). The shortest Sm–In distance is 3.99 Å.", "Formation energy: −1.538 eV per atom, from bcc Ba (space group Im-3m), rhombohedral Sm (space group R-3m), tetragonal In (space group I4/mmm) and trigonal Te (space group P3_121).", "Holding 4f in the core can leave false steps in formation energy against La and Lu, which keep it in the valence. We haven't measured them in HSEsol. A frozen 4f shell overstates the lanthanides' contraction. In our r²SCAN tests against measured cells, insulators' volumes were typically 2% too large with Pr or Nd and 1 to 2% too small with Dy to Tm, against 0.5% too large with Y, La or Lu. Sm's empty 4f level may really lie below the conduction band, and narrow the gap.", "Magnetism: no moments. Sm's 4f moment is left out, since its 4f electrons are held in the core.", "r²SCAN had relaxed the crystal to 37.59 Å³ per atom.", "Band gap (HSEsol): 1.32 eV, direct, at Γ. Spin–orbit coupling, which is left out, may narrow this gap. In our tests on 257 tellurides, pooled over methods from PBE and r²SCAN to hybrids and G₀W₀, it took 0.2 eV off the gap in the median, and up to 0.6. On this structure r²SCAN's gap is 1.07 eV, and direct."]}, "run_times": {"this_calculation": ["The learned potential PET-OMat, first guess at the structure, which DFT may not use (18 atoms): 9 s on 4 vCPUs (AMD EPYC).", "Our DFT code, r²SCAN single point, 2 runs (18 atoms): 22 s (10 k-points) and 49 s (20 k-points, spin-polarised) on 4 vCPUs (AMD EPYC).", "Our DFT code, r²SCAN single point (18 atoms, 80 k-points): 37 s on 16 vCPUs (Intel Xeon).", "Our DFT code, r²SCAN relaxation, 2 runs (18 atoms): 20 s (20 k-points, 7 steps) and 32 s (81 k-points, 3 steps) on 16 vCPUs (AMD EPYC).", "Our DFT code, HSEsol relaxation (18 atoms, 10 k-points, 7 steps): 11 min on 32 vCPUs (Intel Xeon).", "Our DFT code, r²SCAN single point with band energies (18 atoms, 20 k-points, bands at 26 k-points): 16 s on 16 vCPUs (AMD EPYC).", "Our DFT code, r²SCAN single point with band energies (18 atoms, 20 k-points, bands at 4 k-points): 33 s on 4 vCPUs (AMD EPYC).", "Our DFT code, HSEsol single point (18 atoms, 24 k-points): 3.7 min on 32 vCPUs (AMD EPYC).", "Together these used 8.7 vCPU-hours."]}}